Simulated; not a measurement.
{"formula": "Mn2TaAl", "space_group": "Fm-3m", "property": "relaxed structure and formation energy", "method": {"name": "r²SCAN", "program": "dft", "known_error": "On magnetic metals in our tests, it missed measured formation enthalpies by 0.08 eV per atom and volumes by 2% on average. Its competing phases and elements may have used one too. Put on one zero, their energies agreed within 0.13 meV per atom in nine of ten, but about one magnetic run in fifty ended in another state."}, "notes": ["A learned potential took the relaxation's first steps, and DFT finished it. No distortion of lower symmetry was looked for, except any that an order of spins or orbitals brings, so the crystal may be unstable against one.", "The values with spin–orbit coupling rest on a further run, with no atom moved and the spins started along c. All the others leave it out.", "The hull is built from a list of measured and predicted phases of these elements, in the same method. Most of those were relaxed by a learned potential and then loosely by DFT, which in a few left the potential's cell as it was.", "In our tests the cohesive energies of 22 transition metals missed by 0.4 eV per atom on average, and a compound carries its elements' errors in proportion.", "The states at the Fermi level are averaged over about 0.1 eV.", "Our list of phases has no other structure of this formula, so none was compared.", "The magnetic orders were compared without spin–orbit coupling, which is strong on Ta, and can change which is lowest.", "r²SCAN can give a metal moments that are too large, or that the real one lacks, and can choose the wrong order."], "values": {"formation_energy_eV_per_atom": -0.217, "energy_above_hull_meV_per_atom": 24, "cohesive_energy_eV_per_atom": 4.72, "band_gap_eV": 0.0, "states_at_fermi_level_per_eV_per_atom": 0.55, "unenhanced_sommerfeld_coefficient_mJ_per_K2_per_mol_of_atoms": 1.3, "density_g_per_cm3": 9.1, "volume_Å3_per_atom": 14.5, "magnetic_order": "ferrimagnetic", "kind_of_order_is_decided_in_this_method": true, "net_moment_μB_per_formula_unit": 4.58, "formation_energy_with_spin_orbit_eV_per_atom": -0.219, "band_gap_with_spin_orbit_eV": 0.0, "states_at_fermi_level_with_spin_orbit_per_eV_per_atom": 0.54, "dimensions_of_bonding": 3, "is_polar": false, "nearest_neighbours_Å": {"Mn–Al": 2.66, "Mn–Ta": 2.66}, "neighbours": {"Mn": "4 Al at 2.66 Å, 4 Ta at 2.66 Å and 6 Mn at 3.07 Å", "Ta": "8 Mn at 2.66 Å and 6 Al at 3.07 Å", "Al": "8 Mn at 2.66 Å and 6 Ta at 3.07 Å"}, "lowest_mixture_of_other_formulas": [{"formula": "Ta2Mn3Al", "space_group": "P6_3/mmc", "share_of_atoms": 0.75, "formation_energy_eV_per_atom": -0.214, "structure_is_by_analogy": true}, {"formula": "MnAl", "space_group": "P4/mmm", "share_of_atoms": 0.25, "formation_energy_eV_per_atom": -0.324, "structure_is_from": "the Materials Project"}], "energy_above_that_mixture_meV_per_atom": 24}, "structure": {"cell": {"a": 6.145}, "sites": [["Mn", "8c", 0.25, 0.25, 0.25], ["Ta", "4a", 0, 0, 0], ["Al", "4b", 0.5, 0.5, 0.5]], "relaxed_in": "r²SCAN", "before_relaxation": {"source": "a calculated one from the Materials Project", "space_group": "Fm-3m", "cell": {"a": 5.964}, "sites": [["Mn", "8c", 0.25, 0.25, 0.25], ["Ta", "4a", 0, 0, 0], ["Al", "4b", 0.5, 0.5, 0.5]]}}, "notes_on_the_results": {"notes": ["The formation energy is relative to antiferromagnetic δ-Mn (lower in r²SCAN than its usual form), bcc Ta and fcc Al."]}, "run_times": {"relaxation_and_ground_state": ["The learned potential PET-OMat, first guess at the structure, which DFT may not use (4 atoms): 8 s on 4 vCPUs (Intel Xeon).", "r²SCAN single point, 4 runs (spin-polarised): from 3 s (4 atoms, 9×9×9 k-mesh, light settings) to 19 s (8 atoms, 512 k-points, light settings) on 4 vCPUs (AMD EPYC), summing to 37 s.", "r²SCAN relaxation (4 atoms, 9×9×9 k-mesh, spin-polarised, 6 steps): 14 s on 4 vCPUs (AMD EPYC).", "r²SCAN relaxation, 4 runs (spin-polarised): from 7 s (8 atoms, 360 k-points, 5 steps) to 18 s (16 atoms, 243 k-points, 5 steps) on 16 vCPUs (AMD EPYC), summing to 45 s.", "r²SCAN single point, 7 runs: from 4 s (4 atoms, 9×9×9 k-mesh, light settings) to 12 s (8 atoms, 768 k-points, spin-polarised) on 4 vCPUs (AMD EPYC), summing to 63 s.", "r²SCAN single point, 2 runs (16 atoms, spin-polarised): 8 s (256 k-points, light settings) and 19 s (384 k-points) on 16 vCPUs (AMD EPYC).", "r²SCAN single point with band energies (4 atoms, 15×15×15 k-mesh, bands at 132 k-points, spin-polarised): 8 s on 4 vCPUs (AMD EPYC).", "r²SCAN single point with density of states (4 atoms, 13×13×13 k-mesh, spin-polarised): 10 s on 4 vCPUs (AMD EPYC).", "r²SCAN+SOC single point with density of states (4 atoms, 13×13×13 k-mesh): 79 s on 16 vCPUs (Intel Xeon).", "Together these used 50 vCPU-minutes."]}}